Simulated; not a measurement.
{"material": "amorphous SiO₂/largely crystalline HfO₂ with an oxide layer of 75% B and 25% Sm", "family": "dipole layers between amorphous silica and largely crystalline hafnia", "design": {"dopant": "Sm", "codopant": "B", "share": 75}, "added_cations_1e14_per_cm2": {"B": 5.44, "Sm": 1.81}, "method": "Learned potentials made this structure. NEP89 quenched the two films, and PET-MAD relaxed them, and then, with every mass set to 25 u, melted the middle of the stack at 5000 K, held it at 3200 K for 4.5 ps, cooled it to 1400 K in 9 ps and then to 100 K, and relaxed it. r²SCAN in our DFT code at 500 eV (PAW, Γ point, dipole correction) then relaxed it for up to 12 steps, towards 0.12 eV/Å. Atoms tagged 0 stayed where the potentials put them, and those tagged 2 moved as one body. The undoped stacks' and crystalline oxides' values were calculated beforehand in our DFT code, with the same PAW files. A threshold shift is the vacuum step of a blank, which is the same stack with a layer of HfO₂, less this stack's. The learned potential is poor for open 4f shells, so it melted Y in place of Sm, and only the DFT relaxation tells the two apart. There Sm is trivalent, with its 4f electrons held in the core, so their levels are left out of the gap.", "check_against_measurements": "This method missed its check: for six elements, differences between mean shifts were 0.32 V off, where 0.25 was allowed and predicting no change gives 0.44. That supports a large change's direction, and not its size. The other quantities are unchecked. No measured shift was compared for B. No measured shift was compared for Sm.", "limits": "There is no silicon channel, gate metal or fixed charge, and the layer was put at the interface by hand. The potentials have no explicit long-range electrostatics. PET-MAD's energies favour large dipoles more than r²SCAN's do, so it probably exaggerates differences between layers. The slab's free faces can set its gap. The melt's height is fixed by an assumed volume for each oxide, which the added thickness mostly repeats.", "note": "This is one small glass. Its step scatters from glass to glass by 0.6 to 1.2 V, depending on the layer, so only the mean of many is a prediction. A state's shares are as our DFT code divides it among the atoms, and another division would give other shares.", "caution": "Some of these results are doubtful; see the notes after them.", "zero_of_the_shifts": "The blank only adds HfO₂ to HfO₂, which should shift nothing, yet its vacuum step lies 0.26 ± 0.05 V from that of the stack with no layer, for an unknown cause. So the zero of these shifts is unsure by about that much, and those from the blank were mostly more negative than the measured ones. This layer's mean shift is negative from the blank and positive from the stack with no layer, so the calculation doesn't show which way it moves a threshold.", "threshold_shift_of_all_cells_V": {"mean": -0.208, "standard_error": 0.078, "cells": 127, "mean_from_the_stack_with_no_layer": 0.052}, "r2SCAN": {"vacuum_step_hafnia_less_silica_eV": -1.233, "slab_gap_eV": 3.944, "highest_filled_state_shares": {"Si": 0.01, "O": 0.94, "Hf": 0.0, "B": 0.03, "Sm": 0.02}, "lowest_empty_state_shares": {"Si": 0.0, "O": 0.4, "Hf": 0.6, "B": 0.0, "Sm": 0.0}, "threshold_shift_V": -0.849, "largest_force_left_eV_per_angstrom": 0.12, "dopants": {"B": {"effective_coordination_number": 2.8, "oxygen_bond_angstrom": 1.355, "share_of_its_oxygens_on_Si": 0.33, "share_of_its_oxygens_on_Hf": 0.47}, "Sm": {"effective_coordination_number": 5.96, "oxygen_bond_angstrom": 2.328, "share_of_its_oxygens_on_Si": 0.09, "share_of_its_oxygens_on_Hf": 0.82}}, "Si_O_Si_bridges": 45, "oxygens_on_one_Si": 6, "O_O_bonds": 0}, "structure_from_the_learned_potentials": {"cell_angstrom": [10.5, 10.5, 29.0], "elements": "Si Si Si O O Si O Si O O O O O Si O Si O Si O O O Si O O Si O O O O O Si Si Si O Si Si O Si O O O O Si O Si O O O O O Si Si O O O Si Si O O O Si O O Si O O O O O O O O Hf O O O Hf O O O O O O O O O O O Hf Hf O O O O Hf O Hf Hf Hf Hf Hf O O O O Hf O Hf O Hf Hf O O O O Hf O O Hf O Hf Hf Hf O O Hf Hf O Hf Hf O O O O Hf O O O O O O O O O B O Sm B B O O O B O O B O O O O O Sm B O", "tags": "10000010011110101010001000001111110011000001101000111111111011110110100012221221221222211111122111212121121212221121112221122111221221211122122111111111111111111111", "positions_angstrom": [[4.603, 5.932, 12.041], [4.351, 6.326, 8.966], [2.448, 8.462, 8.117], [2.838, 4.144, 6.277], [7.627, 9.33, 5.419], [5.653, 1.527, 7.866], [4.883, 0.961, 9.174], [7.677, 0.293, 6.113], [6.146, 0.677, 6.547], [0.776, 4.212, 12.756], [7.86, 7.496, 12.722], [4.105, 6.37, 10.558], [4.464, 7.096, 13.128], [7.079, 5.138, 6.219], [7.82, 9.883, 11.845], [1.261, 4.443, 6.526], [2.006, 4.447, 10.484], [0.442, 7.311, 6.467], [4.254, 10.362, 11.319], [1.574, 8.473, 6.733], [0.241, 3.421, 5.725], [9.214, 2.897, 6.042], [8.791, 5.198, 12.238], [8.537, 1.519, 5.383], [8.112, 7.9, 6.049], [5.745, 7.101, 8.807], [7.882, 7.853, 7.67], [10.353, 6.924, 7.918], [10.034, 3.652, 10.505], [10.313, 0.185, 11.689], [0.005, 7.575, 9.421], [9.074, 10.13, 10.815], [7.656, 6.215, 11.757], [0.043, 6.125, 10.15], [7.291, 6.694, 8.659], [4.309, 4.074, 6.955], [6.076, 8.951, 13.927], [7.536, 9.01, 13.217], [3.362, 9.729, 8.465], [4.557, 2.524, 7.268], [8.149, 4.062, 5.658], [8.451, 0.153, 7.531], [8.473, 1.536, 8.4], [9.494, 8.717, 10.045], [3.633, 0.144, 9.807], [7.405, 5.312, 7.811], [1.422, 8.335, 9.357], [3.285, 7.091, 8.031], [7.002, 2.208, 8.469], [9.685, 7.836, 5.615], [4.585, 8.31, 14.189], [9.791, 3.947, 12.113], [7.851, 6.545, 10.163], [3.596, 4.725, 12.522], [9.053, 2.794, 13.018], [1.388, 10.421, 11.617], [3.736, 0.301, 12.821], [8.805, 0.911, 9.853], [2.192, 0.818, 12.701], [4.376, 4.826, 8.39], [2.05, 4.959, 12.028], [6.183, 5.535, 11.958], [7.966, 1.443, 14.634], [0.602, 4.642, 9.706], [0.984, 4.418, 8.146], [2.065, 0.458, 10.198], [4.068, 7.818, 15.64], [9.368, 2.627, 7.64], [1.593, 8.852, 11.932], [7.318, 6.586, 5.485], [1.026, 5.926, 5.889], [5.529, 4.662, 6.03], [1.511, 10.005, 19.542], [3.998, 6.465, 21.795], [6.486, 1.218, 23.554], [3.999, 9.964, 21.797], [6.826, 2.935, 19.475], [6.528, 6.465, 21.597], [1.281, 6.461, 21.618], [5.43, 4.712, 19.918], [6.485, 4.716, 23.551], [3.686, 1.211, 23.615], [4.399, 1.263, 16.027], [8.926, 8.212, 23.617], [1.24, 4.711, 23.574], [6.486, 8.221, 23.547], [9.255, 2.958, 21.803], [0.243, 3.034, 17.9], [9.444, 1.322, 18.028], [1.667, 6.432, 19.473], [7.895, 1.066, 19.352], [0.195, 4.704, 19.94], [2.429, 10.065, 17.517], [6.528, 9.972, 21.593], [2.537, 6.462, 23.198], [8.349, 6.415, 17.896], [1.532, 2.896, 16.113], [9.377, 4.734, 18.372], [10.373, 1.21, 22.098], [4.2, 1.264, 18.009], [7.778, 9.963, 23.182], [1.002, 4.679, 15.721], [1.282, 9.963, 21.617], [3.607, 9.503, 13.757], [0.719, 0.838, 16.446], [2.537, 2.96, 23.197], [2.93, 6.264, 17.731], [10.37, 4.709, 22.1], [5.468, 8.186, 19.947], [7.778, 6.462, 23.184], [2.537, 9.962, 23.198], [9.255, 9.96, 21.801], [0.102, 7.964, 19.924], [8.516, 0.232, 16.57], [6.53, 2.961, 21.595], [1.576, 2.958, 19.517], [2.779, 4.662, 19.679], [5.398, 1.243, 19.959], [7.778, 2.959, 23.184], [3.686, 8.212, 23.614], [5.117, 4.714, 22.078], [4.296, 4.724, 18.194], [6.845, 6.546, 19.428], [1.282, 2.956, 21.615], [4.001, 2.963, 21.799], [9.665, 8.096, 18.136], [6.582, 9.978, 19.529], [2.844, 3.054, 17.651], [5.116, 8.216, 22.076], [5.118, 1.214, 22.078], [7.899, 8.478, 19.151], [1.241, 8.213, 23.575], [8.924, 4.709, 23.615], [0.342, 6.385, 17.882], [10.371, 8.212, 22.1], [7.944, 4.743, 19.787], [2.702, 1.197, 19.509], [5.322, 10.065, 17.973], [1.242, 1.214, 23.575], [8.928, 1.208, 23.616], [8.243, 3.096, 17.891], [9.256, 6.462, 21.805], [3.684, 4.714, 23.613], [0.165, 1.429, 19.952], [1.543, 7.716, 12.725], [5.533, 6.356, 17.97], [1.652, 6.763, 15.855], [8.33, 0.236, 15.228], [8.102, 2.59, 13.971], [2.607, 8.269, 19.505], [1.831, 6.546, 12.057], [5.346, 4.414, 15.877], [6.252, 3.988, 15.151], [1.252, 7.68, 14.02], [2.915, 2.609, 14.79], [3.993, 1.78, 14.847], [5.388, 2.928, 18.079], [0.627, 8.798, 16.606], [4.596, 1.405, 13.634], [7.209, 3.649, 14.336], [8.445, 9.608, 14.442], [4.19, 8.162, 17.84], [1.225, 10.064, 16.764], [10.243, 10.013, 18.576]]}, "structure_after_r2SCAN": {"cell_angstrom": [10.5, 10.5, 29.0], "elements": "Si Si Si O O Si O Si O O O O O Si O Si O Si O O O Si O O Si O O O O O Si Si Si O Si Si O Si O O O O Si O Si O O O O O Si Si O O O Si Si O O O Si O O Si O O O O O O O O Hf O O O Hf O O O O O O O O O O O Hf Hf O O O O Hf O Hf Hf Hf Hf Hf O O O O Hf O Hf O Hf Hf O O O O Hf O O Hf O Hf Hf Hf O O Hf Hf O Hf Hf O O O O Hf O O O O O O O O O B O Sm B B O O O B O O B O O O O O Sm B O", "tags": "10000010011110101010001000001111110011000001101000111111111011110110100012221221221222211111122111212121121212221121112221122111221221211122122111111111111111111111", "positions_angstrom": [[4.719, 6.075, 12.021], [4.351, 6.326, 8.966], [2.448, 8.462, 8.117], [2.838, 4.144, 6.277], [7.627, 9.33, 5.419], [5.653, 1.527, 7.866], [4.95, 0.935, 9.18], [7.677, 0.293, 6.113], [6.146, 0.677, 6.547], [0.877, 4.431, 12.744], [8.146, 7.452, 12.67], [4.148, 6.351, 10.546], [4.674, 7.435, 12.856], [7.079, 5.138, 6.219], [8.144, 9.933, 11.902], [1.261, 4.443, 6.526], [2.117, 4.551, 10.478], [0.442, 7.311, 6.467], [4.36, 10.168, 11.25], [1.574, 8.473, 6.733], [0.241, 3.421, 5.725], [9.214, 2.897, 6.042], [8.787, 5.029, 12.19], [8.537, 1.519, 5.383], [8.112, 7.9, 6.049], [5.745, 7.101, 8.807], [7.882, 7.853, 7.67], [10.353, 6.924, 7.918], [10.211, 3.595, 10.512], [10.544, 0.325, 11.631], [0.045, 7.56, 9.424], [9.303, 10.204, 10.796], [7.775, 6.18, 11.737], [0.043, 6.099, 10.136], [7.291, 6.694, 8.659], [4.309, 4.074, 6.955], [6.504, 9.085, 13.84], [7.975, 8.981, 13.204], [3.362, 9.729, 8.465], [4.557, 2.524, 7.268], [8.149, 4.062, 5.658], [8.451, 0.153, 7.531], [8.473, 1.536, 8.4], [9.602, 8.755, 10.05], [3.724, 0.104, 9.79], [7.405, 5.312, 7.811], [1.466, 8.311, 9.383], [3.285, 7.091, 8.031], [7.002, 2.208, 8.469], [9.685, 7.836, 5.615], [5.028, 8.477, 14.033], [9.958, 3.933, 12.098], [7.895, 6.545, 10.147], [3.61, 5.041, 12.669], [9.465, 2.666, 12.993], [1.621, 10.588, 11.666], [4.06, 0.322, 12.731], [8.899, 0.945, 9.839], [2.546, 0.962, 12.7], [4.376, 4.826, 8.39], [2.118, 5.182, 11.981], [6.268, 5.596, 12.002], [8.687, 1.251, 14.73], [0.689, 4.647, 9.707], [0.984, 4.418, 8.146], [2.231, 0.59, 10.217], [4.795, 7.754, 15.434], [9.368, 2.627, 7.64], [1.802, 9.049, 12.055], [7.318, 6.586, 5.485], [1.026, 5.926, 5.889], [5.529, 4.662, 6.03], [2.844, 10.042, 19.306], [5.398, 6.476, 21.55], [7.885, 1.23, 23.309], [5.398, 9.975, 21.552], [8.147, 2.959, 19.201], [7.927, 6.476, 21.352], [2.68, 6.472, 21.373], [6.795, 4.698, 19.672], [7.884, 4.727, 23.306], [5.085, 1.222, 23.37], [5.59, 1.382, 15.652], [10.325, 8.224, 23.372], [2.639, 4.722, 23.329], [7.885, 8.232, 23.302], [10.654, 2.969, 21.558], [1.522, 2.927, 17.777], [10.71, 1.272, 17.816], [2.964, 6.425, 19.25], [9.227, 1.078, 19.156], [1.53, 4.72, 19.666], [3.732, 10.181, 17.237], [7.927, 9.983, 21.348], [3.936, 6.473, 22.953], [9.657, 6.428, 17.643], [2.666, 2.839, 15.954], [10.721, 4.722, 18.048], [11.772, 1.221, 21.852], [5.499, 1.302, 17.69], [9.178, 9.974, 22.937], [1.813, 4.526, 15.71], [2.681, 9.974, 21.372], [3.975, 9.686, 13.882], [1.926, 0.826, 16.181], [3.936, 2.972, 22.952], [4.176, 6.21, 17.556], [11.769, 4.721, 21.855], [6.805, 8.219, 19.696], [9.177, 6.474, 22.939], [3.936, 9.973, 22.953], [10.654, 9.972, 21.556], [1.429, 7.978, 19.694], [9.712, 0.012, 16.447], [7.929, 2.972, 21.35], [2.925, 2.948, 19.303], [4.111, 4.648, 19.513], [6.743, 1.273, 19.695], [9.177, 2.97, 22.938], [5.085, 8.223, 23.369], [6.516, 4.726, 21.833], [5.559, 4.736, 17.995], [8.184, 6.545, 19.159], [2.682, 2.967, 21.37], [5.4, 2.974, 21.554], [10.954, 8.13, 17.91], [7.886, 9.998, 19.268], [4.087, 3.059, 17.424], [6.515, 8.227, 21.831], [6.517, 1.225, 21.832], [9.209, 8.494, 18.92], [2.64, 8.224, 23.33], [10.323, 4.72, 23.37], [1.616, 6.415, 17.672], [11.77, 8.223, 21.855], [9.298, 4.736, 19.482], [4.079, 1.201, 19.262], [6.654, 10.134, 17.664], [2.641, 1.225, 23.33], [10.327, 1.22, 23.371], [9.543, 3.068, 17.6], [10.655, 6.473, 21.56], [5.084, 4.725, 23.368], [1.55, 1.386, 19.759], [1.757, 7.824, 12.691], [6.832, 6.35, 17.735], [2.706, 6.637, 15.612], [9.156, 0.032, 15.213], [8.649, 2.373, 14.027], [3.908, 8.291, 19.255], [1.845, 6.757, 11.826], [6.01, 4.618, 15.78], [6.838, 3.927, 15.166], [1.653, 7.607, 13.993], [4.032, 2.804, 14.575], [4.985, 1.827, 14.526], [6.708, 2.948, 17.767], [1.945, 8.821, 16.441], [5.226, 1.312, 13.242], [7.698, 3.364, 14.41], [8.983, 9.405, 14.424], [5.442, 8.179, 17.583], [2.513, 10.086, 16.52], [11.556, 10.027, 18.383]]}, "notes_on_the_results": {"known_limit": "Where our DFT code holds a lanthanide's 4f shell in the core, it uses pslibrary's PAW files with an added f projector. That projector was set by agreement with VASP, so a repeat in VASP isn't wholly independent. "}, "run_times": ["melt and quench of 2 cells with the learned potential PET-MAD, 64 runs (164 atoms): 2,184 to 7,458 s each on 4 vCPUs (AMD EPYC, Intel Xeon).", "r²SCAN relaxation in our DFT code, 128 runs (164 atoms): 127 to 865 s each on 16 vCPUs (AMD EPYC, Intel Xeon).", "HSE06 single point in our DFT code, 4 runs (164 atoms): 640 to 742 s each on 16 vCPUs (AMD EPYC, Intel Xeon)."]}